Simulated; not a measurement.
{"material": "amorphous SiO₂/largely crystalline HfO₂ with an oxide layer of 75% Ho and 25% U", "family": "dipole layers between amorphous silica and largely crystalline hafnia", "design": {"dopant": "U", "codopant": "Ho", "share": 75}, "added_cations_1e14_per_cm2": {"Ho": 5.44, "U": 1.81}, "method": "Learned potentials made this structure. NEP89 quenched the two films, and PET-MAD relaxed them, and then, with every mass set to 25 u, melted the middle of the stack at 5000 K, held it at 3200 K for 4.5 ps, cooled it to 1400 K in 9 ps and then to 100 K, and relaxed it. r²SCAN in our DFT code at 500 eV (PAW, Γ point, dipole correction) then relaxed it for up to 12 steps, towards 0.12 eV/Å. Atoms tagged 0 stayed where the potentials put them, and those tagged 2 moved as one body. The undoped stacks' and crystalline oxides' values were calculated beforehand in our DFT code, with the same PAW files. A threshold shift is the vacuum step of a blank, which is the same stack with a layer of HfO₂, less this stack's. The learned potential is poor for open 4f shells, so it melted Y in place of Ho, and only the DFT relaxation tells the two apart. There Ho is trivalent, with its 4f electrons held in the core, so their levels are left out of the gap.", "check_against_measurements": "This method missed its check: for six elements, differences between mean shifts were 0.32 V off, where 0.25 was allowed and predicting no change gives 0.44. That supports a large change's direction, and not its size. The other quantities are unchecked. No measured shift was compared for Ho. No measured shift was compared for U.", "limits": "There is no silicon channel, gate metal or fixed charge, and the layer was put at the interface by hand. The potentials have no explicit long-range electrostatics. PET-MAD's energies favour large dipoles more than r²SCAN's do, so it probably exaggerates differences between layers. The slab's free faces can set its gap. The melt's height is fixed by an assumed volume for each oxide, which the added thickness mostly repeats.", "note": "This is one small glass. Its step scatters from glass to glass by 0.6 to 1.2 V, depending on the layer, so only the mean of many is a prediction. A state's shares are as our DFT code divides it among the atoms, and another division would give other shares.", "caution": "Some of these results are doubtful; see the notes after them.", "zero_of_the_shifts": "The blank only adds HfO₂ to HfO₂, which should shift nothing, yet its vacuum step lies 0.26 ± 0.05 V from that of the stack with no layer, for an unknown cause. So the zero of these shifts is unsure by about that much, and those from the blank were mostly more negative than the measured ones. This layer's mean shift is negative from the blank and positive from the stack with no layer, so the calculation doesn't show which way it moves a threshold.", "threshold_shift_of_all_cells_V": {"mean": -0.225, "standard_error": 0.073, "cells": 126, "mean_from_the_stack_with_no_layer": 0.042}, "r2SCAN": {"vacuum_step_hafnia_less_silica_eV": -1.648, "slab_gap_eV": 1.327, "highest_filled_state_shares": {"O": 0.95, "Si": 0.03, "Hf": 0.0, "Ho": 0.02, "U": 0.0}, "lowest_empty_state_shares": {"O": 0.1, "Si": 0.0, "Hf": 0.0, "Ho": 0.0, "U": 0.9}, "threshold_shift_V": 0.022, "largest_force_left_eV_per_angstrom": 0.071, "dopants": {"Ho": {"effective_coordination_number": 5.5, "oxygen_bond_angstrom": 2.264, "share_of_its_oxygens_on_Si": 0.64, "share_of_its_oxygens_on_Hf": 0.39}, "U": {"effective_coordination_number": 4.92, "oxygen_bond_angstrom": 2.049, "share_of_its_oxygens_on_Si": 0.3, "share_of_its_oxygens_on_Hf": 0.6}}, "Si_O_Si_bridges": 37, "oxygens_on_one_Si": 22, "O_O_bonds": 0}, "structure_from_the_learned_potentials": {"cell_angstrom": [10.5, 10.5, 30.0], "elements": "O Si O O O O O O O O O O O Si Si Si O O Si Si O O O O Si Si O Si Si O Si O Si O O O O Si O Si Si O O O Si O O O O O Si O O O O O O O Si O Si O Si O O Si Si Si Si O O O O Hf O O O Hf O O O Hf O O Hf O O Hf Hf O O Hf O O O O Hf O O O O Hf Hf O Hf O Hf Hf O Hf O O O Hf O O Hf O O Hf O O O Hf Hf O Hf O O O O Hf Hf O O Hf O O O O O Hf O O O O Ho O O O O O O O O O Ho Ho U O O Ho Ho O U Ho O", "tags": "10011000111011110011001000001110011011000111110101101001111000011100110012112122211122112221111112212122222121121222112122112111221221122111222111111111111111111111111", "positions_angstrom": [[9.292, 1.716, 12.698], [8.002, 7.991, 6.23], [7.133, 3.147, 7.601], [7.784, 6.591, 9.664], [1.482, 7.641, 13.815], [8.863, 3.274, 5.693], [6.727, 7.056, 5.843], [1.797, 2.548, 8.68], [9.561, 8.977, 13.002], [6.701, 10.245, 14.195], [3.828, 6.089, 13.554], [3.029, 1.208, 6.766], [0.018, 2.872, 10.651], [6.239, 9.101, 15.296], [9.704, 3.094, 12.054], [6.103, 4.425, 16.698], [7.755, 9.486, 5.568], [6.931, 1.698, 5.344], [4.923, 5.013, 13.995], [0.92, 9.31, 16.333], [6.109, 5.636, 7.976], [7.339, 0.576, 7.704], [2.784, 4.838, 11.13], [2.779, 5.827, 8.581], [5.842, 5.8, 6.389], [6.678, 1.872, 8.471], [9.803, 2.257, 8.149], [6.895, 0.259, 6.146], [4.547, 9.258, 9.781], [0.537, 9.89, 14.776], [0.687, 8.961, 13.41], [10.271, 7.116, 8.361], [10.006, 3.238, 6.83], [10.418, 8.1, 16.602], [7.056, 1.818, 10.034], [5.298, 10.439, 6.148], [5.08, 5.82, 10.342], [6.592, 0.762, 11.213], [10.113, 4.796, 7.276], [2.876, 5.554, 6.982], [8.895, 7.682, 9.019], [7.821, 10.316, 11.655], [0.059, 4.029, 13.129], [5.436, 10.321, 10.595], [8.52, 8.87, 11.702], [1.283, 9.763, 12.183], [8.03, 8.326, 7.814], [4.26, 3.627, 9.476], [1.516, 6.285, 6.397], [9.777, 2.426, 15.324], [2.029, 10.433, 10.922], [4.183, 9.732, 8.313], [5.927, 1.657, 12.358], [0.881, 2.665, 6.181], [4.234, 6.1, 6.258], [9.246, 8.646, 10.267], [6.476, 5.38, 13.548], [1.787, 4.988, 14.887], [3.677, 5.068, 9.79], [3.01, 3.944, 6.788], [10.464, 6.344, 6.937], [6.355, 4.455, 5.574], [4.367, 0.51, 7.351], [8.394, 4.055, 11.782], [0.856, 0.454, 9.842], [6.159, 6.525, 9.359], [2.219, 2.569, 7.1], [7.271, 3.165, 5.988], [0.437, 1.983, 9.364], [5.542, 8.025, 9.446], [9.401, 7.14, 5.931], [5.075, 1.674, 8.254], [7.396, 7.482, 20.939], [9.16, 10.084, 24.228], [3.961, 8.078, 20.993], [10.178, 5.438, 17.074], [5.66, 8.62, 22.835], [9.079, 8.488, 19.989], [2.16, 0.843, 22.648], [2.161, 3.368, 22.836], [7.41, 0.877, 24.604], [3.182, 3.374, 17.123], [5.857, 10.293, 16.474], [1.017, 3.246, 17.115], [7.409, 7.502, 23.125], [3.908, 6.128, 24.596], [8.792, 1.583, 18.661], [5.855, 2.905, 19.925], [2.16, 10.085, 24.23], [3.911, 8.936, 24.656], [9.158, 0.838, 22.645], [7.265, 0.026, 17.976], [2.6, 5.451, 17.33], [0.253, 7.635, 21.069], [4.121, 2.4, 20.967], [1.824, 7.301, 19.035], [9.168, 1.096, 20.56], [3.91, 0.878, 24.6], [2.16, 8.618, 22.837], [0.833, 0.162, 17.237], [5.661, 6.094, 22.643], [0.017, 4.329, 15.336], [3.91, 2.253, 23.129], [9.16, 3.363, 22.84], [5.66, 4.837, 24.225], [7.407, 3.688, 24.655], [3.908, 7.504, 23.126], [8.575, 5.455, 20.57], [7.409, 8.936, 24.651], [5.832, 8.833, 20.589], [5.98, 1.406, 18.706], [0.411, 3.685, 24.655], [8.554, 0.428, 16.439], [5.661, 10.086, 24.228], [9.162, 8.615, 22.837], [0.407, 6.126, 24.605], [2.01, 8.589, 20.462], [5.394, 9.3, 18.812], [9.163, 6.087, 22.644], [2.349, 1.841, 20.26], [2.154, 6.092, 22.646], [3.91, 3.687, 24.654], [3.076, 1.881, 18.405], [8.66, 7.001, 16.841], [0.409, 7.498, 23.13], [3.786, 1.871, 15.961], [10.076, 1.658, 17.114], [9.986, 6.401, 12.088], [0.41, 8.934, 24.656], [7.409, 6.129, 24.596], [10.358, 9.994, 20.091], [2.16, 4.836, 24.228], [7.409, 2.25, 23.13], [2.226, 3.924, 19.51], [9.156, 6.631, 19.068], [0.41, 2.25, 23.129], [5.66, 3.37, 22.834], [9.128, 5.814, 14.823], [4.903, 8.241, 15.177], [0.427, 2.046, 20.962], [5.662, 0.844, 22.648], [9.16, 4.835, 24.228], [0.408, 0.875, 24.6], [6.985, 4.571, 20.033], [4.854, 5.049, 15.69], [2.495, 8.93, 16.457], [5.544, 1.744, 14.659], [3.067, 9.203, 10.479], [5.127, 3.901, 17.968], [2.828, 1.209, 11.422], [7.637, 10.028, 20.305], [7.509, 7.712, 12.151], [7.543, 8.183, 15.621], [2.644, 10.354, 19.778], [8.224, 8.7, 18.162], [6.634, 3.15, 15.859], [8.867, 0.398, 14.249], [3.163, 6.957, 15.511], [1.052, 5.312, 18.677], [10.167, 4.468, 19.974], [4.552, 3.517, 13.536], [3.831, 10.491, 17.575], [4.145, 2.794, 11.421], [7.173, 5.571, 17.042], [8.326, 5.854, 12.824], [1.666, 5.647, 12.768], [7.447, 2.184, 21.024]]}, "structure_after_r2SCAN": {"cell_angstrom": [10.5, 10.5, 30.0], "elements": "O Si O O O O O O O O O O O Si Si Si O O Si Si O O O O Si Si O Si Si O Si O Si O O O O Si O Si Si O O O Si O O O O O Si O O O O O O O Si O Si O Si O O Si Si Si Si O O O O Hf O O O Hf O O O Hf O O Hf O O Hf Hf O O Hf O O O O Hf O O O O Hf Hf O Hf O Hf Hf O Hf O O O Hf O O Hf O O Hf O O O Hf Hf O Hf O O O O Hf Hf O O Hf O O O O O Hf O O O O Ho O O O O O O O O O Ho Ho U O O Ho Ho O U Ho O", "tags": "10011000111011110011001000001110011011000111110101101001111000011100110012112122211122112221111112212122222121121222112122112111221221122111222111111111111111111111111", "positions_angstrom": [[9.23, 1.753, 12.62], [8.002, 7.991, 6.23], [7.133, 3.147, 7.601], [7.775, 6.592, 9.679], [1.325, 7.721, 13.796], [8.863, 3.274, 5.693], [6.727, 7.056, 5.843], [1.797, 2.548, 8.68], [9.443, 9.045, 12.971], [6.504, 10.396, 14.126], [3.652, 6.223, 13.452], [3.029, 1.208, 6.766], [0.021, 2.892, 10.616], [5.996, 9.264, 15.204], [9.646, 3.118, 11.967], [5.869, 4.611, 16.633], [7.755, 9.486, 5.568], [6.931, 1.698, 5.344], [4.754, 5.153, 13.901], [0.707, 9.462, 16.27], [6.109, 5.636, 7.976], [7.339, 0.576, 7.704], [2.725, 4.89, 11.123], [2.779, 5.827, 8.581], [5.842, 5.8, 6.389], [6.678, 1.872, 8.471], [9.803, 2.257, 8.149], [6.895, 0.259, 6.146], [4.526, 9.273, 9.789], [0.39, 10.024, 14.701], [0.559, 9.053, 13.372], [10.271, 7.116, 8.361], [10.006, 3.238, 6.83], [10.169, 8.275, 16.522], [7.051, 1.826, 10.031], [5.298, 10.439, 6.148], [5.056, 5.847, 10.329], [6.504, 0.835, 11.22], [10.113, 4.796, 7.276], [2.876, 5.554, 6.982], [8.895, 7.682, 9.019], [7.724, 10.375, 11.694], [-0.05, 4.102, 13.028], [5.369, 10.364, 10.615], [8.431, 8.935, 11.663], [1.195, 9.774, 12.124], [8.03, 8.326, 7.814], [4.224, 3.632, 9.521], [1.516, 6.285, 6.397], [9.511, 2.566, 15.205], [1.984, 10.436, 10.884], [4.183, 9.732, 8.313], [5.826, 1.773, 12.33], [0.881, 2.665, 6.181], [4.234, 6.1, 6.258], [9.184, 8.697, 10.247], [6.296, 5.463, 13.383], [1.608, 5.106, 14.779], [3.656, 5.085, 9.8], [3.01, 3.944, 6.788], [10.464, 6.344, 6.937], [6.355, 4.455, 5.574], [4.367, 0.51, 7.351], [8.319, 4.064, 11.658], [0.824, 0.445, 9.797], [6.14, 6.545, 9.345], [2.219, 2.569, 7.1], [7.271, 3.165, 5.988], [0.432, 1.982, 9.341], [5.557, 8.058, 9.468], [9.401, 7.14, 5.931], [5.075, 1.674, 8.254], [7.131, 7.639, 20.823], [8.884, 10.249, 24.115], [3.704, 8.222, 20.892], [9.923, 5.602, 16.918], [5.384, 8.785, 22.722], [8.819, 8.672, 19.909], [1.884, 1.008, 22.535], [1.885, 3.534, 22.724], [7.135, 1.042, 24.491], [2.934, 3.487, 17.063], [5.607, 10.462, 16.38], [0.755, 3.402, 16.986], [7.133, 7.667, 23.012], [3.633, 6.293, 24.483], [8.514, 1.756, 18.544], [5.587, 3.071, 19.83], [1.885, 10.25, 24.117], [3.635, 9.101, 24.543], [8.882, 1.003, 22.532], [7.009, 0.205, 17.884], [2.33, 5.607, 17.212], [-0.018, 7.812, 20.962], [3.837, 2.552, 20.849], [1.587, 7.418, 18.956], [8.893, 1.278, 20.451], [3.635, 1.043, 24.487], [1.885, 8.784, 22.724], [0.572, 0.329, 17.142], [5.385, 6.26, 22.53], [-0.178, 4.436, 15.202], [3.634, 2.418, 23.016], [8.884, 3.528, 22.727], [5.384, 5.002, 24.112], [7.131, 3.853, 24.542], [3.633, 7.669, 23.014], [8.329, 5.631, 20.456], [7.133, 9.101, 24.538], [5.574, 9.005, 20.488], [5.688, 1.561, 18.627], [0.136, 3.85, 24.542], [8.303, 0.569, 16.33], [5.385, 10.252, 24.115], [8.886, 8.78, 22.724], [0.132, 6.291, 24.492], [1.768, 8.714, 20.373], [5.147, 9.446, 18.705], [8.888, 6.252, 22.531], [2.077, 1.946, 20.16], [1.879, 6.257, 22.533], [3.635, 3.852, 24.541], [2.774, 1.971, 18.295], [8.405, 7.202, 16.81], [0.134, 7.663, 23.017], [3.597, 2.023, 15.905], [9.794, 1.805, 16.998], [9.844, 6.459, 11.981], [0.135, 9.1, 24.543], [7.134, 6.294, 24.483], [10.076, 10.187, 19.966], [1.884, 5.001, 24.115], [7.133, 2.416, 23.017], [1.974, 4.048, 19.314], [8.93, 6.816, 18.959], [0.135, 2.415, 23.016], [5.384, 3.535, 22.721], [8.906, 5.855, 14.609], [4.648, 8.432, 15.058], [0.155, 2.219, 20.845], [5.387, 1.009, 22.535], [8.884, 5.0, 24.115], [0.132, 1.04, 24.487], [6.769, 4.722, 19.915], [4.694, 5.279, 15.586], [2.274, 9.062, 16.426], [5.366, 1.891, 14.639], [3.031, 9.212, 10.462], [4.858, 4.088, 17.882], [2.761, 1.214, 11.406], [7.363, 10.202, 20.218], [7.409, 7.771, 12.104], [7.276, 8.327, 15.564], [2.397, 10.473, 19.698], [7.954, 8.879, 18.083], [6.407, 3.315, 15.83], [8.67, 0.469, 14.147], [2.961, 7.107, 15.394], [0.795, 5.46, 18.52], [9.928, 4.648, 19.83], [4.382, 3.634, 13.517], [3.599, 10.624, 17.486], [4.012, 2.837, 11.446], [6.951, 5.74, 16.998], [8.166, 5.872, 12.651], [1.536, 5.741, 12.688], [7.164, 2.346, 20.915]]}, "notes_on_the_results": {"known_limit": "Where our DFT code holds a lanthanide's 4f shell in the core, it uses pslibrary's PAW files with an added f projector. That projector was set by agreement with VASP, so a repeat in VASP isn't wholly independent. "}, "run_times": ["melt and quench of 2 cells with the learned potential PET-MAD, 64 runs (167 atoms): 2,405 to 5,706 s each on 4 vCPUs (AMD EPYC, Intel Xeon).", "r²SCAN relaxation in our DFT code, 128 runs (167 atoms): 357 to 2,439 s each on 16 vCPUs (AMD EPYC, Intel Xeon).", "HSE06 single point in our DFT code, 4 runs (167 atoms): 671 to 1,507 s each on 16 vCPUs (AMD EPYC, Intel Xeon)."]}